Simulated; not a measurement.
{"formula": "VPd2Pt9", "space_group": "P4/mmm", "property": "magnetic ground state among collinear orders", "method": {"name": "r²SCAN", "program": "dft", "known_error": "On metals of V to Ni other than oxides and halides in our tests, it told rightly whether a magnet has a net moment or is an antiferromagnet in 82 of 96, made strong magnets' net moments 14% too large on average, and gave moments to 13 of 22 that have no magnetic order. Its competing phases and elements may have used any of our builds. Put on one zero, their energies agreed within 0.13 meV per atom in nine of ten, but about one magnetic run in fifty ended in another state."}, "notes": ["The moments are spins alone, and a site's is that within a sphere whose radius is about 0.4 of its atom's shortest bond.", "A label such as Pt1 counts that element's sites, in the structure's order.", "The values with spin–orbit coupling rest on a further run, with no atom moved and the spins started along c. All the others leave it out.", "The polarisation is averaged over about 0.1 eV.", "Moments that are too large can reverse the polarisation's sign, as they do in iron.", "In our tests r²SCAN made most magnetic metals' net moments too large, a few by over half. A weak moment can be several times too large, and even a large one may not be real."], "caution": "Some of these results are doubtful; see the notes after them.", "structure": {"cell": {"a": 3.906, "c": 11.807}, "sites": [["V", "1a", 0, 0, 0], ["Pd", "2g", 0, 0, 0.3322], ["Pt", "1c", 0.5, 0.5, 0], ["Pt", "2e", 0, 0.5, 0.5], ["Pt", "2h", 0.5, 0.5, 0.3296], ["Pt", "4i", 0, 0.5, 0.16]], "relaxed_in": "r²SCAN", "starting_structure": "a calculated one from the Alexandria database"}, "values": {"magnetic_order": "ferromagnetic", "kind_of_order_is_decided_in_this_method": true, "net_moment_μB_per_formula_unit": 0.59, "magnetisation_T": 0.038, "site_moments_μB": {"V": 1.34, "Pd": -0.07, "Pt1": -0.09, "Pt2": -0.09, "Pt3": -0.1, "Pt4": -0.07}, "spin_polarisation_at_fermi_level_percent": 25, "with_spin_orbit": {"sizes_of_spin_moments_μB": {"V": 1.33}, "net_spin_moment_μB_per_formula_unit": 0.75}, "without_it_on_the_same_k_points": {"sizes_of_spin_moments_μB": {"V": 1.38}, "net_spin_moment_μB_per_formula_unit": 0.72}, "list_of_orders": [{"order": "parallel spins", "energy_meV_per_magnetic_atom": 0}, {"order": "spins opposed in none of the V–V pairs at 3.91 Å and all at 11.79 Å", "energy_meV_per_magnetic_atom": 7.8}, {"order": "spins opposed in all of the V–V pairs at 3.91 Å and half at 11.79 Å", "energy_meV_per_magnetic_atom": 8.8}, {"order": "spins opposed in all of the V–V pairs at 3.91 Å and none at 11.79 Å", "energy_meV_per_magnetic_atom": 10.3}]}, "ground_state": {"method": "r²SCAN", "program": "dft", "energy_above_hull_meV_per_atom": 9}, "notes_on_the_results": {"notes": ["By their coarse meshes of k-points, the list's energies can be several meV off.", "This is the lowest state found from eight collinear starts. The list's distances and energies, per V, are from rougher runs with fewer k-points, on the structure relaxed from parallel spins. With the two compared states relaxed and with the full k-points, the best other state lies 8.9 meV per V higher. The list leaves out further states, from +13.7 up."]}}